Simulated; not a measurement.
{"material": "amorphous Dy₀.₈Zr₀.₂O₁.₆ on GaN", "family": "amorphous insulators on GaN and silicon carbide", "design": {"channel": "GaN", "host": "Dy", "guest": "Zr", "share": 0.2, "nitrogen": 0}, "what": "one periodic stack of amorphous Dy₀.₈Zr₀.₂O₁.₆ and GaN(0001), with two interfaces", "formula": "Dy32Ga120Zr8H18N120O73", "method": "Quenched from the melt with the learned potential PET-MAD, and partly relaxed in r²SCAN (our DFT code) with the channel's inner planes held. The barriers use this stack's line-up, HSE06 edges for the channel, and dielectric-dependent PBE0 edges for the vibrating glass. The channel is two mirrored halves, whose backs are capped with hydrogen and face each other across a gap.", "check_against_measurements": {"summary": "Barriers for holes were compared with 18 photoemission values from three groups, mostly of simple oxides on GaN. A change of insulator within one group's values was 0.63 eV off, against 1.03 eV for predicting no change, but among the metal oxides alone it was hardly better than predicting no change. Barriers for electrons failed the same check (1.6 eV off, no better than no change), and oxynitrides, the interface's own dipole and the other properties are unchecked.", "properties": {"barrier for holes": {"bar": "missed, with an error in a change of 0.63 eV, where 0.5 was allowed and predicting no change gives 1.03", "least_change_taken_as_resolved": "0.65 eV"}}, "failed": {"barrier for electrons": "an error in a change of 1.63 eV, against a bar of 0.50 and 1.60 for predicting no change"}}, "known_limit": "Against 12 measured cases on GaN and SiC, ten of this method's conduction edges were within about 0.8 eV, as often high as low. MgO's was about 3 eV too low, and that of an oxide of Al and Ti 1.5 eV too high. So a change in the barrier for electrons between insulators was no better than predicting none. Where our DFT code holds a lanthanide's 4f shell in the core, it uses pslibrary's PAW files with an added f projector. That projector was set by agreement with VASP, so a repeat in VASP isn't wholly independent.", "caveats": ["The learned potential treated Dy as Y. DFT has Dy with its 4f shell in the core, so the edges leave out any 4f levels.", "By our own rule, a cell is partly crystallised if its cations' strongest Bragg peak is over half a perfect crystal's. Glassy ones have 0.15 to 0.4 of it, and some lie between.", "The hybrid's gaps of these glasses can miss those of real films by about 2 eV either way. Silica's is 9.9 eV against a measured 8.9 (Afanas'ev and Stesmans, 2000), and MgO's barriers on GaN are 2.3 eV for holes and 0.1 for electrons, against a measured 1.2 and 2.8 (Supardan and colleagues, 2019)."], "quench_ps": 13.8, "partly_crystallised": false, "strongest_bragg_peak_of_the_cations": 0.239, "barriers_ev": {"electrons": 1.854, "holes": 0.854}, "r2scan_gap_at_one_k_point_ev": 2.161, "largest_force_left_ev_angstrom": 0.099, "structure_from_learned_potential": {"lattice_angstrom": [[9.567, 5.524, 0.0], [-9.567, 5.524, 0.0], [0.0, 0.0, 45.926]], "sites_fractional": [["Ga", 0.0022, 0.5065, 0.6149], ["Ga", 0.1759, 0.8416, 0.6129], ["Ga", 0.0053, 0.9955, 0.6149], ["Ga", 0.1561, 0.3269, 0.6105], ["Ga", 0.3311, 0.6559, 0.6116], ["Ga", 0.3358, 0.1789, 0.6132], ["Ga", 0.5032, 0.5025, 0.6079], ["Ga", 0.6674, 0.8347, 0.6033], ["Ga", 0.5043, 0.0035, 0.6092], ["Ga", 0.6691, 0.3332, 0.6103], ["Ga", 0.8348, 0.6673, 0.6109], ["Ga", 0.8307, 0.165, 0.6117], ["N", 0.1704, 0.6703, 0.5986], ["N", 0.3374, 0.0095, 0.5981], ["N", 0.1627, 0.1636, 0.5976], ["N", 0.3289, 0.4916, 0.5963], ["N", 0.4964, 0.8282, 0.5964], ["N", 0.504, 0.3358, 0.5963], ["N", 0.6707, 0.6697, 0.5954], ["N", 0.839, 0.9999, 0.5978], ["N", 0.6695, 0.1682, 0.5957], ["N", 0.8363, 0.5015, 0.5976], ["N", 0.0048, 0.833, 0.5981], ["N", 0.9952, 0.3369, 0.598], ["Ga", 0.1662, 0.667, 0.5556], ["Ga", 0.333, 0.0015, 0.5551], ["Ga", 0.1664, 0.1661, 0.5551], ["Ga", 0.332, 0.4988, 0.5541], ["Ga", 0.4974, 0.8321, 0.5535], ["Ga", 0.5, 0.3322, 0.5542], ["Ga", 0.6677, 0.6658, 0.5529], ["Ga", 0.8368, 0.0022, 0.5543], ["Ga", 0.6676, 0.1673, 0.554], ["Ga", 0.8346, 0.4999, 0.555], ["Ga", 0.0013, 0.8341, 0.5553], ["Ga", 0.9994, 0.3349, 0.5552], ["N", 0.0, 0.5, 0.5404], ["N", 0.1667, 0.8333, 0.5404], ["N", 0.0, 0.0, 0.5404], ["N", 0.1667, 0.3333, 0.5404], ["N", 0.3333, 0.6667, 0.5404], ["N", 0.3333, 0.1667, 0.5404], ["N", 0.5, 0.5, 0.5404], ["N", 0.6667, 0.8333, 0.5404], ["N", 0.5, 0.0, 0.5404], ["N", 0.6667, 0.3333, 0.5404], ["N", 0.8333, 0.6667, 0.5404], ["N", 0.8333, 0.1667, 0.5404], ["Ga", 0.0, 0.5, 0.4978], ["Ga", 0.1667, 0.8333, 0.4978], ["Ga", 0.0, 0.0, 0.4978], ["Ga", 0.1667, 0.3333, 0.4978], ["Ga", 0.3333, 0.6667, 0.4978], ["Ga", 0.3333, 0.1667, 0.4978], ["Ga", 0.5, 0.5, 0.4978], ["Ga", 0.6667, 0.8333, 0.4978], ["Ga", 0.5, 0.0, 0.4978], ["Ga", 0.6667, 0.3333, 0.4978], ["Ga", 0.8333, 0.6667, 0.4978], ["Ga", 0.8333, 0.1667, 0.4978], ["N", 0.1667, 0.6667, 0.4839], ["N", 0.3333, 1.0, 0.4839], ["N", 0.1667, 0.1667, 0.4839], ["N", 0.3333, 0.5, 0.4839], ["N", 0.5, 0.8333, 0.4839], ["N", 0.5, 0.3333, 0.4839], ["N", 0.6667, 0.6667, 0.4839], ["N", 0.8333, 1.0, 0.4839], ["N", 0.6667, 0.1667, 0.4839], ["N", 0.8333, 0.5, 0.4839], ["N", 0.0, 0.8333, 0.4839], ["N", 1.0, 0.3333, 0.4839], ["Ga", 0.1667, 0.6667, 0.4413], ["Ga", 0.3333, 1.0, 0.4413], ["Ga", 0.1667, 0.1667, 0.4413], ["Ga", 0.3333, 0.5, 0.4413], ["Ga", 0.5, 0.8333, 0.4413], ["Ga", 0.5, 0.3333, 0.4413], ["Ga", 0.6667, 0.6667, 0.4413], ["Ga", 0.8333, 1.0, 0.4413], ["Ga", 0.6667, 0.1667, 0.4413], ["Ga", 0.8333, 0.5, 0.4413], ["Ga", 0.0, 0.8333, 0.4413], ["Ga", 1.0, 0.3333, 0.4413], ["N", 0.0, 0.5, 0.4273], ["N", 0.1667, 0.8333, 0.4273], ["N", 0.0, 0.0, 0.4273], ["N", 0.1667, 0.3333, 0.4273], ["N", 0.3333, 0.6667, 0.4273], ["N", 0.3333, 0.1667, 0.4273], ["N", 0.5, 0.5, 0.4273], ["N", 0.6667, 0.8333, 0.4273], ["N", 0.5, 0.0, 0.4273], ["N", 0.6667, 0.3333, 0.4273], ["N", 0.8333, 0.6667, 0.4273], ["N", 0.8333, 0.1667, 0.4273], ["Ga", 0.0, 0.5, 0.3847], ["Ga", 0.1667, 0.8333, 0.3847], ["Ga", 0.0, 0.0, 0.3847], ["Ga", 0.1667, 0.3333, 0.3847], ["Ga", 0.3333, 0.6667, 0.3847], ["Ga", 0.3333, 0.1667, 0.3847], ["Ga", 0.5, 0.5, 0.3847], ["Ga", 0.6667, 0.8333, 0.3847], ["Ga", 0.5, 0.0, 0.3847], ["Ga", 0.6667, 0.3333, 0.3847], ["Ga", 0.8333, 0.6667, 0.3847], ["Ga", 0.8333, 0.1667, 0.3847], ["N", 0.1667, 0.6667, 0.3708], ["N", 0.3333, 1.0, 0.3708], ["N", 0.1667, 0.1667, 0.3708], ["N", 0.3333, 0.5, 0.3708], ["N", 0.5, 0.8333, 0.3708], ["N", 0.5, 0.3333, 0.3708], ["N", 0.6667, 0.6667, 0.3708], ["N", 0.8333, 1.0, 0.3708], ["N", 0.6667, 0.1667, 0.3708], ["N", 0.8333, 0.5, 0.3708], ["N", 0.0, 0.8333, 0.3708], ["N", 1.0, 0.3333, 0.3708], ["H", 0.3333, 1.0, 0.3486], ["H", 0.1667, 0.1667, 0.3486], ["H", 0.3333, 0.5, 0.3486], ["H", 0.5, 0.8333, 0.3486], ["H", 0.6667, 0.6667, 0.3486], ["H", 0.6667, 0.1667, 0.3486], ["H", 0.8333, 0.5, 0.3486], ["H", 0.0, 0.8333, 0.3486], ["H", 1.0, 0.3333, 0.3486], ["Ga", 0.9988, 0.5047, 0.0013], ["Ga", 0.1648, 0.8401, 0.9999], ["Ga", 0.9993, 0.0047, 0.9984], ["Ga", 0.1639, 0.3387, 0.9993], ["Ga", 0.3301, 0.6687, 0.9982], ["Ga", 0.3304, 0.1715, 1.0], ["Ga", 0.4952, 0.5009, 0.999], ["Ga", 0.6644, 0.8355, 0.0075], ["Ga", 0.4953, 0.0039, 0.9992], ["Ga", 0.6627, 0.3293, 0.0025], ["Ga", 0.8323, 0.669, 0.0004], ["Ga", 0.832, 0.1718, 0.9995], ["N", 0.1673, 0.6734, 0.0138], ["N", 0.3312, 0.0046, 0.0142], ["N", 0.1628, 0.171, 0.0137], ["N", 0.3315, 0.5038, 0.0134], ["N", 0.4966, 0.8361, 0.0132], ["N", 0.4968, 0.3368, 0.0143], ["N", 0.6632, 0.6671, 0.0141], ["N", 0.8321, 0.0037, 0.0135], ["N", 0.6639, 0.1627, 0.0149], ["N", 0.8302, 0.5017, 0.0145], ["N", 0.9969, 0.8372, 0.0137], ["N", 0.9977, 0.3361, 0.0144], ["Ga", 0.1671, 0.668, 0.0563], ["Ga", 0.3331, 0.0009, 0.0564], ["Ga", 0.1664, 0.1674, 0.0561], ["Ga", 0.3329, 0.5002, 0.056], ["Ga", 0.4973, 0.8336, 0.0569], ["Ga", 0.4989, 0.3334, 0.0566], ["Ga", 0.6661, 0.6646, 0.0573], ["Ga", 0.8356, 0.0026, 0.057], ["Ga", 0.6666, 0.1657, 0.0568], ["Ga", 0.8332, 0.5001, 0.0568], ["Ga", 0.0002, 0.8342, 0.0562], ["Ga", 0.0002, 0.3338, 0.0566], ["N", 0.0, 0.5, 0.0705], ["N", 0.1667, 0.8333, 0.0705], ["N", 0.0, 0.0, 0.0705], ["N", 0.1667, 0.3333, 0.0705], ["N", 0.3333, 0.6667, 0.0705], ["N", 0.3333, 0.1667, 0.0705], ["N", 0.5, 0.5, 0.0705], ["N", 0.6667, 0.8333, 0.0705], ["N", 0.5, 0.0, 0.0705], ["N", 0.6667, 0.3333, 0.0705], ["N", 0.8333, 0.6667, 0.0705], ["N", 0.8333, 0.1667, 0.0705], ["Ga", 0.0, 0.5, 0.1131], ["Ga", 0.1667, 0.8333, 0.1131], ["Ga", 0.0, 0.0, 0.1131], ["Ga", 0.1667, 0.3333, 0.1131], ["Ga", 0.3333, 0.6667, 0.1131], ["Ga", 0.3333, 0.1667, 0.1131], ["Ga", 0.5, 0.5, 0.1131], ["Ga", 0.6667, 0.8333, 0.1131], ["Ga", 0.5, 0.0, 0.1131], ["Ga", 0.6667, 0.3333, 0.1131], ["Ga", 0.8333, 0.6667, 0.1131], ["Ga", 0.8333, 0.1667, 0.1131], ["N", 0.1667, 0.6667, 0.127], ["N", 0.3333, 1.0, 0.127], ["N", 0.1667, 0.1667, 0.127], ["N", 0.3333, 0.5, 0.127], ["N", 0.5, 0.8333, 0.127], ["N", 0.5, 0.3333, 0.127], ["N", 0.6667, 0.6667, 0.127], ["N", 0.8333, 1.0, 0.127], ["N", 0.6667, 0.1667, 0.127], ["N", 0.8333, 0.5, 0.127], ["N", 0.0, 0.8333, 0.127], ["N", 1.0, 0.3333, 0.127], ["Ga", 0.1667, 0.6667, 0.1697], ["Ga", 0.3333, 1.0, 0.1697], ["Ga", 0.1667, 0.1667, 0.1697], ["Ga", 0.3333, 0.5, 0.1697], ["Ga", 0.5, 0.8333, 0.1697], ["Ga", 0.5, 0.3333, 0.1697], ["Ga", 0.6667, 0.6667, 0.1697], ["Ga", 0.8333, 1.0, 0.1697], ["Ga", 0.6667, 0.1667, 0.1697], ["Ga", 0.8333, 0.5, 0.1697], ["Ga", 0.0, 0.8333, 0.1697], ["Ga", 1.0, 0.3333, 0.1697], ["N", 0.0, 0.5, 0.1836], ["N", 0.1667, 0.8333, 0.1836], ["N", 0.0, 0.0, 0.1836], ["N", 0.1667, 0.3333, 0.1836], ["N", 0.3333, 0.6667, 0.1836], ["N", 0.3333, 0.1667, 0.1836], ["N", 0.5, 0.5, 0.1836], ["N", 0.6667, 0.8333, 0.1836], ["N", 0.5, 0.0, 0.1836], ["N", 0.6667, 0.3333, 0.1836], ["N", 0.8333, 0.6667, 0.1836], ["N", 0.8333, 0.1667, 0.1836], ["Ga", 0.0, 0.5, 0.2262], ["Ga", 0.1667, 0.8333, 0.2262], ["Ga", 0.0, 0.0, 0.2262], ["Ga", 0.1667, 0.3333, 0.2262], ["Ga", 0.3333, 0.6667, 0.2262], ["Ga", 0.3333, 0.1667, 0.2262], ["Ga", 0.5, 0.5, 0.2262], ["Ga", 0.6667, 0.8333, 0.2262], ["Ga", 0.5, 0.0, 0.2262], ["Ga", 0.6667, 0.3333, 0.2262], ["Ga", 0.8333, 0.6667, 0.2262], ["Ga", 0.8333, 0.1667, 0.2262], ["N", 0.1667, 0.6667, 0.2401], ["N", 0.3333, 1.0, 0.2401], ["N", 0.1667, 0.1667, 0.2401], ["N", 0.3333, 0.5, 0.2401], ["N", 0.5, 0.8333, 0.2401], ["N", 0.5, 0.3333, 0.2401], ["N", 0.6667, 0.6667, 0.2401], ["N", 0.8333, 1.0, 0.2401], ["N", 0.6667, 0.1667, 0.2401], ["N", 0.8333, 0.5, 0.2401], ["N", 0.0, 0.8333, 0.2401], ["N", 1.0, 0.3333, 0.2401], ["H", 0.3333, 1.0, 0.2624], ["H", 0.1667, 0.1667, 0.2624], ["H", 0.3333, 0.5, 0.2624], ["H", 0.5, 0.8333, 0.2624], ["H", 0.6667, 0.6667, 0.2624], ["H", 0.6667, 0.1667, 0.2624], ["H", 0.8333, 0.5, 0.2624], ["H", 0.0, 0.8333, 0.2624], ["H", 1.0, 0.3333, 0.2624], ["O", 0.6627, 0.3339, 0.8464], ["Dy", 0.6641, 0.4713, 0.9403], ["Zr", 0.9867, 0.3557, 0.9347], ["O", 0.3147, 0.1382, 0.7409], ["Dy", 0.4648, 0.3187, 0.873], ["O", 0.9467, 0.6674, 0.8471], ["O", 0.8164, 0.6658, 0.9605], ["Dy", 0.9173, 0.7774, 0.8082], ["O", 0.7206, 0.6519, 0.7113], ["O", 0.9061, 0.2807, 0.7019], ["O", 0.2279, 0.4994, 0.8237], ["O", 0.1991, 0.7, 0.7053], ["Dy", 0.8143, 0.2887, 0.8202], ["Zr", 0.3302, 0.434, 0.6691], ["Dy", 0.1668, 0.69, 0.9334], ["O", 0.9634, 0.9783, 0.7875], ["O", 0.87, 0.9863, 0.7185], ["Dy", 0.494, 0.616, 0.8013], ["O", 0.744, 0.0702, 0.8341], ["O", 0.3371, 0.2305, 0.6517], ["O", 0.3266, 0.5242, 0.7675], ["O", 0.9999, 0.6933, 0.9056], ["Dy", 0.4708, 0.8692, 0.8716], ["Dy", 0.3757, 0.5512, 0.927], ["O", 0.0442, 0.1945, 0.8443], ["O", 0.4539, 0.4093, 0.6999], ["O", 0.5202, 0.7906, 0.7036], ["Dy", 0.0797, 0.709, 0.7478], ["O", 0.8205, 0.6618, 0.6506], ["O", 0.1779, 0.2441, 0.7777], ["O", 0.517, 0.53, 0.6474], ["Dy", 0.1274, 0.8618, 0.8723], ["O", 0.6669, 0.3277, 0.6506], ["O", 0.8226, 0.3636, 0.9158], ["O", 0.6679, 0.0576, 0.7557], ["Dy", 0.6664, 0.1715, 0.6774], ["O", 0.9912, 0.011, 0.9588], ["O", 0.0131, 0.5149, 0.9615], ["O", 0.3374, 0.8407, 0.7578], ["O", 0.2494, 0.4813, 0.7044], ["Dy", 0.1035, 0.6142, 0.83], ["O", 0.5271, 0.4498, 0.7718], ["O", 0.8399, 0.1902, 0.9595], ["O", 0.0813, 0.486, 0.7458], ["O", 0.4806, 0.6891, 0.8874], ["O", 0.7104, 0.3359, 0.7806], ["Dy", 0.9429, 0.8351, 0.9301], ["Dy", 0.6574, 0.68, 0.8668], ["O", 0.6571, 0.2902, 0.7205], ["Dy", 0.373, 0.8274, 0.6729], ["O", 0.5199, 0.4938, 0.8381], ["Dy", 0.1565, 0.3874, 0.8683], ["Dy", 0.9752, 0.1342, 0.6787], ["O", 0.8362, 0.8584, 0.8911], ["O", 0.4782, 0.0089, 0.9592], ["O", 0.9206, 0.2203, 0.7849], ["Zr", 0.1199, 0.4047, 0.7834], ["Dy", 0.1565, 0.1863, 0.9312], ["O", 0.0136, 0.5393, 0.6553], ["Dy", 0.7406, 0.9706, 0.7924], ["Dy", 0.3371, 0.349, 0.7399], ["O", 0.1643, 0.8567, 0.9595], ["Dy", 0.65, 0.4888, 0.6749], ["O", 0.2013, 0.866, 0.6539], ["Dy", 0.8518, 0.0539, 0.8734], ["Dy", 0.8266, 0.2721, 0.7471], ["O", 0.3102, 0.1658, 0.96], ["Dy", 0.2664, 0.0786, 0.6872], ["Zr", 0.3337, 0.0283, 0.9336], ["O", 0.3147, 0.8705, 0.9045], ["O", 0.437, 0.0315, 0.6981], ["Zr", 0.6905, 0.8079, 0.7224], ["O", 0.4439, 0.0869, 0.7949], ["O", 0.1352, 0.3233, 0.6513], ["O", 0.6173, 0.7655, 0.7625], ["O", 0.9894, 0.474, 0.7976], ["O", 0.3273, 0.2093, 0.8348], ["O", 0.0182, 0.9848, 0.6552], ["Dy", 0.6581, 0.152, 0.9303], ["O", 0.6536, 0.5113, 0.8942], ["O", 0.0678, 0.9497, 0.8378], ["Zr", 0.0561, 0.486, 0.6949], ["O", 0.0021, 0.2199, 0.9043], ["O", 0.1583, 0.351, 0.9588], ["O", 0.0879, 0.8829, 0.7173], ["O", 0.4837, 0.8179, 0.8145], ["Zr", 0.3524, 0.8873, 0.8012], ["Dy", 0.3478, 0.6709, 0.7343], ["O", 0.8177, 0.14, 0.6509], ["O", 0.5287, 0.996, 0.6478], ["O", 0.6482, 0.3042, 0.9637], ["O", 0.1581, 0.1922, 0.7072], ["O", 0.486, 0.1876, 0.9095], ["O", 0.8825, 0.6742, 0.7666], ["O", 0.9718, 0.4181, 0.8569], ["O", 0.1581, 0.0075, 0.9094], ["O", 0.2797, 0.8303, 0.846], ["O", 0.3365, 0.6759, 0.9584], ["Dy", 0.8394, 0.4905, 0.8774], ["O", 0.3102, 0.3565, 0.8985], ["Dy", 0.483, 0.087, 0.744], ["Dy", 0.0673, 0.0384, 0.7435], ["Dy", 0.0011, 0.7435, 0.6783], ["O", 0.1356, 0.7783, 0.7959], ["O", 0.3318, 0.6278, 0.6513], ["O", 0.1617, 0.5104, 0.9095], ["Zr", 0.134, 0.1285, 0.8171], ["Dy", 0.5288, 0.314, 0.8066], ["O", 0.7191, 0.7725, 0.8226], ["Dy", 0.7167, 0.4981, 0.7457], ["O", 0.9228, 0.5585, 0.7119], ["O", 0.6576, 0.0204, 0.8947], ["O", 0.5011, 0.5062, 0.9586]]}, "structure_after_r2scan": {"lattice_angstrom": [[9.567, 5.524, 0.0], [-9.567, 5.524, 0.0], [0.0, 0.0, 45.926]], "sites_fractional": [["Ga", 0.003, 0.5054, 0.6149], ["Ga", 0.1763, 0.8404, 0.613], ["Ga", 0.0061, 0.9948, 0.6147], ["Ga", 0.1571, 0.3261, 0.6108], ["Ga", 0.3319, 0.6552, 0.6117], ["Ga", 0.3361, 0.1775, 0.6133], ["Ga", 0.5034, 0.5015, 0.6082], ["Ga", 0.6679, 0.8343, 0.6039], ["Ga", 0.5049, 0.0027, 0.6094], ["Ga", 0.6695, 0.332, 0.6105], ["Ga", 0.8352, 0.6663, 0.6112], ["Ga", 0.8314, 0.164, 0.6117], ["N", 0.171, 0.6694, 0.5986], ["N", 0.3379, 0.0084, 0.598], ["N", 0.1636, 0.1632, 0.5975], ["N", 0.3296, 0.4909, 0.5964], ["N", 0.497, 0.8276, 0.5965], ["N", 0.5045, 0.3351, 0.5964], ["N", 0.6708, 0.6689, 0.5956], ["N", 0.8394, 0.9991, 0.5977], ["N", 0.6701, 0.1674, 0.5958], ["N", 0.8369, 0.5005, 0.5976], ["N", 0.0051, 0.8317, 0.5981], ["N", 0.9963, 0.3361, 0.5981], ["Ga", 0.1663, 0.6669, 0.5557], ["Ga", 0.3331, 0.0015, 0.5553], ["Ga", 0.1664, 0.166, 0.5552], ["Ga", 0.332, 0.4985, 0.5543], ["Ga", 0.4977, 0.8322, 0.5537], ["Ga", 0.5001, 0.3322, 0.5544], ["Ga", 0.6678, 0.6658, 0.5532], ["Ga", 0.8369, 0.0021, 0.5544], ["Ga", 0.6676, 0.1674, 0.5541], ["Ga", 0.8346, 0.4999, 0.5552], ["Ga", 0.0013, 0.8338, 0.5554], ["Ga", 0.9995, 0.3349, 0.5554], ["N", 0.0, 0.5, 0.5404], ["N", 0.1667, 0.8333, 0.5404], ["N", 0.0, 0.0, 0.5404], ["N", 0.1667, 0.3333, 0.5404], ["N", 0.3333, 0.6667, 0.5404], ["N", 0.3333, 0.1667, 0.5404], ["N", 0.5, 0.5, 0.5404], ["N", 0.6667, 0.8333, 0.5404], ["N", 0.5, 0.0, 0.5404], ["N", 0.6667, 0.3333, 0.5404], ["N", 0.8333, 0.6667, 0.5404], ["N", 0.8333, 0.1667, 0.5404], ["Ga", 0.0, 0.5, 0.4978], ["Ga", 0.1667, 0.8333, 0.4978], ["Ga", 0.0, 0.0, 0.4978], ["Ga", 0.1667, 0.3333, 0.4978], ["Ga", 0.3333, 0.6667, 0.4978], ["Ga", 0.3333, 0.1667, 0.4978], ["Ga", 0.5, 0.5, 0.4978], ["Ga", 0.6667, 0.8333, 0.4978], ["Ga", 0.5, 0.0, 0.4978], ["Ga", 0.6667, 0.3333, 0.4978], ["Ga", 0.8333, 0.6667, 0.4978], ["Ga", 0.8333, 0.1667, 0.4978], ["N", 0.1667, 0.6667, 0.4839], ["N", 0.3333, 1.0, 0.4839], ["N", 0.1667, 0.1667, 0.4839], ["N", 0.3333, 0.5, 0.4839], ["N", 0.5, 0.8333, 0.4839], ["N", 0.5, 0.3333, 0.4839], ["N", 0.6667, 0.6667, 0.4839], ["N", 0.8333, 1.0, 0.4839], ["N", 0.6667, 0.1667, 0.4839], ["N", 0.8333, 0.5, 0.4839], ["N", 0.0, 0.8333, 0.4839], ["N", 1.0, 0.3333, 0.4839], ["Ga", 0.1667, 0.6667, 0.4413], ["Ga", 0.3333, 1.0, 0.4413], ["Ga", 0.1667, 0.1667, 0.4413], ["Ga", 0.3333, 0.5, 0.4413], ["Ga", 0.5, 0.8333, 0.4413], ["Ga", 0.5, 0.3333, 0.4413], ["Ga", 0.6667, 0.6667, 0.4413], ["Ga", 0.8333, 1.0, 0.4413], ["Ga", 0.6667, 0.1667, 0.4413], ["Ga", 0.8333, 0.5, 0.4413], ["Ga", 0.0, 0.8333, 0.4413], ["Ga", 1.0, 0.3333, 0.4413], ["N", 0.0, 0.5, 0.4273], ["N", 0.1667, 0.8333, 0.4273], ["N", 0.0, 0.0, 0.4273], ["N", 0.1667, 0.3333, 0.4273], ["N", 0.3333, 0.6667, 0.4273], ["N", 0.3333, 0.1667, 0.4273], ["N", 0.5, 0.5, 0.4273], ["N", 0.6667, 0.8333, 0.4273], ["N", 0.5, 0.0, 0.4273], ["N", 0.6667, 0.3333, 0.4273], ["N", 0.8333, 0.6667, 0.4273], ["N", 0.8333, 0.1667, 0.4273], ["Ga", 0.0, 0.5, 0.3847], ["Ga", 0.1667, 0.8333, 0.3847], ["Ga", 0.0, 0.0, 0.3847], ["Ga", 0.1667, 0.3333, 0.3847], ["Ga", 0.3333, 0.6667, 0.3847], ["Ga", 0.3333, 0.1667, 0.3847], ["Ga", 0.5, 0.5, 0.3847], ["Ga", 0.6667, 0.8333, 0.3847], ["Ga", 0.5, 0.0, 0.3847], ["Ga", 0.6667, 0.3333, 0.3847], ["Ga", 0.8333, 0.6667, 0.3847], ["Ga", 0.8333, 0.1667, 0.3847], ["N", 0.1667, 0.6667, 0.3708], ["N", 0.3333, 1.0, 0.3708], ["N", 0.1667, 0.1667, 0.3708], ["N", 0.3333, 0.5, 0.3708], ["N", 0.5, 0.8333, 0.3708], ["N", 0.5, 0.3333, 0.3708], ["N", 0.6667, 0.6667, 0.3708], ["N", 0.8333, 1.0, 0.3708], ["N", 0.6667, 0.1667, 0.3708], ["N", 0.8333, 0.5, 0.3708], ["N", 0.0, 0.8333, 0.3708], ["N", 1.0, 0.3333, 0.3708], ["H", 0.3333, 1.0, 0.3486], ["H", 0.1667, 0.1667, 0.3486], ["H", 0.3333, 0.5, 0.3486], ["H", 0.5, 0.8333, 0.3486], ["H", 0.6667, 0.6667, 0.3486], ["H", 0.6667, 0.1667, 0.3486], ["H", 0.8333, 0.5, 0.3486], ["H", 0.0, 0.8333, 0.3486], ["H", 1.0, 0.3333, 0.3486], ["Ga", 0.9997, 0.5044, 0.0008], ["Ga", 0.1654, 0.8394, 0.9994], ["Ga", 0.0001, 0.004, 0.9981], ["Ga", 0.1646, 0.338, 0.9989], ["Ga", 0.3312, 0.6683, 0.9978], ["Ga", 0.3309, 0.1708, 0.9995], ["Ga", 0.4957, 0.5005, 0.9986], ["Ga", 0.6653, 0.8355, 0.0072], ["Ga", 0.4963, 0.0039, 0.9989], ["Ga", 0.6635, 0.3289, 0.002], ["Ga", 0.8327, 0.6685, 0.0001], ["Ga", 0.8326, 0.1714, 0.9993], ["N", 0.1682, 0.673, 0.0136], ["N", 0.3318, 0.0042, 0.0139], ["N", 0.1638, 0.1706, 0.0135], ["N", 0.3321, 0.5033, 0.0132], ["N", 0.4973, 0.836, 0.0131], ["N", 0.4974, 0.3363, 0.0141], ["N", 0.6637, 0.6669, 0.014], ["N", 0.8333, 0.0036, 0.0134], ["N", 0.6647, 0.1626, 0.0148], ["N", 0.8313, 0.5015, 0.0142], ["N", 0.9976, 0.8366, 0.0135], ["N", 0.9987, 0.336, 0.0141], ["Ga", 0.1671, 0.6679, 0.056], ["Ga", 0.333, 0.0008, 0.0562], ["Ga", 0.1666, 0.1676, 0.0559], ["Ga", 0.3329, 0.5002, 0.0558], ["Ga", 0.4973, 0.8337, 0.0567], ["Ga", 0.4989, 0.3334, 0.0563], ["Ga", 0.6661, 0.6645, 0.057], ["Ga", 0.8358, 0.0027, 0.0568], ["Ga", 0.6665, 0.1656, 0.0567], ["Ga", 0.8335, 0.5002, 0.0565], ["Ga", 0.0002, 0.8341, 0.056], ["Ga", 0.0004, 0.3338, 0.0563], ["N", 0.0, 0.5, 0.0705], ["N", 0.1667, 0.8333, 0.0705], ["N", 0.0, 0.0, 0.0705], ["N", 0.1667, 0.3333, 0.0705], ["N", 0.3333, 0.6667, 0.0705], ["N", 0.3333, 0.1667, 0.0705], ["N", 0.5, 0.5, 0.0705], ["N", 0.6667, 0.8333, 0.0705], ["N", 0.5, 0.0, 0.0705], ["N", 0.6667, 0.3333, 0.0705], ["N", 0.8333, 0.6667, 0.0705], ["N", 0.8333, 0.1667, 0.0705], ["Ga", 0.0, 0.5, 0.1131], ["Ga", 0.1667, 0.8333, 0.1131], ["Ga", 0.0, 0.0, 0.1131], ["Ga", 0.1667, 0.3333, 0.1131], ["Ga", 0.3333, 0.6667, 0.1131], ["Ga", 0.3333, 0.1667, 0.1131], ["Ga", 0.5, 0.5, 0.1131], ["Ga", 0.6667, 0.8333, 0.1131], ["Ga", 0.5, 0.0, 0.1131], ["Ga", 0.6667, 0.3333, 0.1131], ["Ga", 0.8333, 0.6667, 0.1131], ["Ga", 0.8333, 0.1667, 0.1131], ["N", 0.1667, 0.6667, 0.127], ["N", 0.3333, 1.0, 0.127], ["N", 0.1667, 0.1667, 0.127], ["N", 0.3333, 0.5, 0.127], ["N", 0.5, 0.8333, 0.127], ["N", 0.5, 0.3333, 0.127], ["N", 0.6667, 0.6667, 0.127], ["N", 0.8333, 1.0, 0.127], ["N", 0.6667, 0.1667, 0.127], ["N", 0.8333, 0.5, 0.127], ["N", 0.0, 0.8333, 0.127], ["N", 1.0, 0.3333, 0.127], ["Ga", 0.1667, 0.6667, 0.1697], ["Ga", 0.3333, 1.0, 0.1697], ["Ga", 0.1667, 0.1667, 0.1697], ["Ga", 0.3333, 0.5, 0.1697], ["Ga", 0.5, 0.8333, 0.1697], ["Ga", 0.5, 0.3333, 0.1697], ["Ga", 0.6667, 0.6667, 0.1697], ["Ga", 0.8333, 1.0, 0.1697], ["Ga", 0.6667, 0.1667, 0.1697], ["Ga", 0.8333, 0.5, 0.1697], ["Ga", 0.0, 0.8333, 0.1697], ["Ga", 1.0, 0.3333, 0.1697], ["N", 0.0, 0.5, 0.1836], ["N", 0.1667, 0.8333, 0.1836], ["N", 0.0, 0.0, 0.1836], ["N", 0.1667, 0.3333, 0.1836], ["N", 0.3333, 0.6667, 0.1836], ["N", 0.3333, 0.1667, 0.1836], ["N", 0.5, 0.5, 0.1836], ["N", 0.6667, 0.8333, 0.1836], ["N", 0.5, 0.0, 0.1836], ["N", 0.6667, 0.3333, 0.1836], ["N", 0.8333, 0.6667, 0.1836], ["N", 0.8333, 0.1667, 0.1836], ["Ga", 0.0, 0.5, 0.2262], ["Ga", 0.1667, 0.8333, 0.2262], ["Ga", 0.0, 0.0, 0.2262], ["Ga", 0.1667, 0.3333, 0.2262], ["Ga", 0.3333, 0.6667, 0.2262], ["Ga", 0.3333, 0.1667, 0.2262], ["Ga", 0.5, 0.5, 0.2262], ["Ga", 0.6667, 0.8333, 0.2262], ["Ga", 0.5, 0.0, 0.2262], ["Ga", 0.6667, 0.3333, 0.2262], ["Ga", 0.8333, 0.6667, 0.2262], ["Ga", 0.8333, 0.1667, 0.2262], ["N", 0.1667, 0.6667, 0.2401], ["N", 0.3333, 1.0, 0.2401], ["N", 0.1667, 0.1667, 0.2401], ["N", 0.3333, 0.5, 0.2401], ["N", 0.5, 0.8333, 0.2401], ["N", 0.5, 0.3333, 0.2401], ["N", 0.6667, 0.6667, 0.2401], ["N", 0.8333, 1.0, 0.2401], ["N", 0.6667, 0.1667, 0.2401], ["N", 0.8333, 0.5, 0.2401], ["N", 0.0, 0.8333, 0.2401], ["N", 1.0, 0.3333, 0.2401], ["H", 0.3333, 1.0, 0.2624], ["H", 0.1667, 0.1667, 0.2624], ["H", 0.3333, 0.5, 0.2624], ["H", 0.5, 0.8333, 0.2624], ["H", 0.6667, 0.6667, 0.2624], ["H", 0.6667, 0.1667, 0.2624], ["H", 0.8333, 0.5, 0.2624], ["H", 0.0, 0.8333, 0.2624], ["H", 1.0, 0.3333, 0.2624], ["O", 0.6631, 0.3322, 0.8461], ["Dy", 0.6643, 0.4693, 0.9398], ["Zr", 0.9869, 0.3529, 0.9344], ["O", 0.3146, 0.136, 0.7401], ["Dy", 0.4646, 0.3166, 0.8728], ["O", 0.9478, 0.6644, 0.8468], ["O", 0.8164, 0.6634, 0.9602], ["Dy", 0.9159, 0.7733, 0.808], ["O", 0.7191, 0.648, 0.7116], ["O", 0.9057, 0.2782, 0.7014], ["O", 0.227, 0.4949, 0.8236], ["O", 0.2002, 0.6974, 0.7054], ["Dy", 0.814, 0.2849, 0.8201], ["Zr", 0.3302, 0.4303, 0.6695], ["Dy", 0.1681, 0.688, 0.9327], ["O", 0.9627, 0.9746, 0.7873], ["O", 0.8722, 0.984, 0.7184], ["Dy", 0.4926, 0.6133, 0.8015], ["O", 0.7421, 0.0651, 0.8341], ["O", 0.3365, 0.2265, 0.6517], ["O", 0.3252, 0.5211, 0.7674], ["O", 0.0001, 0.6899, 0.9053], ["Dy", 0.4727, 0.8685, 0.8707], ["Dy", 0.3767, 0.5493, 0.9264], ["O", 0.0426, 0.1921, 0.8442], ["O", 0.454, 0.4048, 0.7], ["O", 0.523, 0.7888, 0.7034], ["Dy", 0.0803, 0.7062, 0.7475], ["O", 0.8209, 0.6589, 0.6507], ["O", 0.177, 0.2397, 0.7777], ["O", 0.5169, 0.5253, 0.6477], ["Dy", 0.1266, 0.8583, 0.8718], ["O", 0.6673, 0.3243, 0.6506], ["O", 0.8237, 0.3608, 0.9155], ["O", 0.6685, 0.0541, 0.7554], ["Dy", 0.6672, 0.1689, 0.6778], ["O", 0.9929, 0.0088, 0.9585], ["O", 0.0149, 0.5135, 0.9611], ["O", 0.338, 0.8403, 0.7574], ["O", 0.252, 0.4811, 0.7046], ["Dy", 0.1046, 0.6112, 0.8298], ["O", 0.5271, 0.4467, 0.7718], ["O", 0.8398, 0.1872, 0.9592], ["O", 0.0789, 0.4808, 0.7456], ["O", 0.4799, 0.687, 0.8868], ["O", 0.7097, 0.3312, 0.7806], ["Dy", 0.9438, 0.8324, 0.9296], ["Dy", 0.6562, 0.6766, 0.8665], ["O", 0.658, 0.2873, 0.7204], ["Dy", 0.3742, 0.8249, 0.6732], ["O", 0.5198, 0.4898, 0.8379], ["Dy", 0.1566, 0.3849, 0.868], ["Dy", 0.975, 0.1306, 0.6789], ["O", 0.8361, 0.8546, 0.891], ["O", 0.4795, 0.007, 0.9589], ["O", 0.9193, 0.2151, 0.7848], ["Zr", 0.1191, 0.4009, 0.7833], ["Dy", 0.1575, 0.1842, 0.9306], ["O", 0.0166, 0.5377, 0.6552], ["Dy", 0.7429, 0.9684, 0.7921], ["Dy", 0.3373, 0.3474, 0.7402], ["O", 0.1644, 0.8541, 0.9591], ["Dy", 0.6511, 0.4858, 0.6754], ["O", 0.2024, 0.863, 0.6538], ["Dy", 0.8517, 0.0499, 0.8732], ["Dy", 0.8267, 0.2685, 0.747], ["O", 0.3114, 0.1643, 0.9596], ["Dy", 0.2678, 0.0765, 0.6879], ["Zr", 0.3348, 0.026, 0.9331], ["O", 0.317, 0.8691, 0.904], ["O", 0.4384, 0.0292, 0.6981], ["Zr", 0.692, 0.8055, 0.7227], ["O", 0.4425, 0.0842, 0.7948], ["O", 0.1361, 0.3202, 0.6514], ["O", 0.6149, 0.7621, 0.7625], ["O", 0.9892, 0.4701, 0.7976], ["O", 0.3254, 0.2056, 0.835], ["O", 0.0189, 0.9838, 0.6547], ["Dy", 0.6588, 0.1492, 0.9297], ["O", 0.6529, 0.5085, 0.8937], ["O", 0.0638, 0.9461, 0.8379], ["Zr", 0.0569, 0.4831, 0.6952], ["O", 0.0022, 0.2174, 0.904], ["O", 0.1595, 0.3488, 0.9584], ["O", 0.0889, 0.8803, 0.7171], ["O", 0.4814, 0.8133, 0.8145], ["Zr", 0.3517, 0.8842, 0.801], ["Dy", 0.352, 0.6717, 0.7345], ["O", 0.8183, 0.1377, 0.6506], ["O", 0.5296, 0.994, 0.6477], ["O", 0.6494, 0.3026, 0.9634], ["O", 0.1593, 0.1915, 0.7072], ["O", 0.487, 0.1851, 0.9094], ["O", 0.8825, 0.6704, 0.7663], ["O", 0.9713, 0.4148, 0.8567], ["O", 0.1586, 0.0043, 0.9091], ["O", 0.2804, 0.8309, 0.8456], ["O", 0.3376, 0.6738, 0.9581], ["Dy", 0.8392, 0.4879, 0.8771], ["O", 0.3103, 0.3541, 0.8984], ["Dy", 0.4842, 0.0854, 0.744], ["Dy", 0.0684, 0.0358, 0.7434], ["Dy", 0.0027, 0.7397, 0.6783], ["O", 0.1351, 0.774, 0.7956], ["O", 0.3339, 0.6263, 0.6512], ["O", 0.1622, 0.5075, 0.9093], ["Zr", 0.1321, 0.1249, 0.8171], ["Dy", 0.5281, 0.3106, 0.8068], ["O", 0.7183, 0.7688, 0.8223], ["Dy", 0.7156, 0.494, 0.7458], ["O", 0.9238, 0.5565, 0.7114], ["O", 0.6589, 0.0177, 0.8944], ["O", 0.5026, 0.5058, 0.9583]]}, "definitions": "The barrier for holes is the channel's valence edge less the insulator's, and that for electrons is the insulator's conduction edge less the channel's. By our own rule, the glass's valence edge passes over one filled level for every 20 anions, which in oxides usually puts it 0.2 to 0.7 eV under the highest, and with nitrogen can put it further. Its conduction edge passes over up to as many empty levels that are spread over fewer than ten atoms.", "run_times": ["r²SCAN and HSE06 on the channel's crystal in our DFT code (4 atoms): 11 s on 16 vCPUs (Intel Xeon).", "melt, quench and vibrations of the glass with PET-MAD, 6 runs (104 atoms): 1,072 to 2,290 s each on 4 vCPUs (AMD EPYC, Intel Xeon).", "r²SCAN relaxation of the glass in our DFT code, 6 runs (104 atoms): 164 to 837 s each on 16 vCPUs (Intel Xeon).", "levels of the glass in our DFT code, once with HSE06 and twice with dielectric-dependent PBE0, 6 runs (104 atoms): 377 to 529 s each on 16 vCPUs (Intel Xeon).", "melt and quench of the insulator on the channel with PET-MAD, 10 runs (281 atoms): 565 to 1,528 s each on 16 vCPUs (AMD EPYC, Intel Xeon).", "r²SCAN relaxation of the stack in our DFT code, 10 runs (371 atoms): 270 to 709 s each on 16 vCPUs (AMD EPYC, Intel Xeon)."]}